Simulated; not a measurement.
{"formula": "Sr2Cu(AsO4)2", "space_group": "C2/m", "property": "lattice thermal conductivity", "of": {"temperature_K": 600}, "method": {"name": "the phonons' Boltzmann equation with three-phonon, four-phonon and isotope scattering but none by spins, and wave-like tunnelling between branches, on forces from r²SCAN", "program": "The DFT code, phono3py 4.13 and FourPhonon 1.3, with our own scripts for the force constants", "known_error": "In our tests near 300 K, some in PBEsol, crystals that were too anharmonic for this method or had imaginary modes came out at 0.3 to 4 times the measured value."}, "notes": ["The crystal is taken as perfectly ordered, and any mixing of its elements on one kind of site, as in a solid solution, would usually lower the conductivity, and greatly if their masses differ widely.", "An element's sites are numbered in the order in which the structure lists them.", "Wavevectors q are in the reciprocal axes of the conventional cell.", "The remaining notes are on the crystal's structure and ground state.", "r²SCAN can choose the wrong magnetic order, or give one to a crystal that really has none."], "caution": "Some of these results are doubtful; see the notes after them.", "values": {"conductivity_W_per_m_K": null}, "structure": {"cell": {"a": 11.817, "b": 5.251, "c": 6.806, "beta": 108.71}, "sites": [["Sr", "4i", 0.3316, 0, 0.2761], ["Cu", "2a", 0, 0, 0], ["As", "4i", 0.3555, 0, 0.7871], ["O", "4i", 0.214, 0, 0.627], ["O", "4i", 0.4518, 0, 0.6553], ["O", "8j", 0.1294, 0.2437, 0.0506]], "relaxed_in": "r²SCAN", "starting_structure": "a calculated one, made by putting other elements into a structure from the Materials Project or the Crystallography Open Database and relaxing it with the learned potential PET-OMat"}, "ground_state": {"method": "r²SCAN", "program": "dft", "energy_above_hull_meV_per_atom": 8, "magnetic_order": "antiferromagnetic"}, "notes_on_the_results": {"notes": ["The conductivity isn't settled, since at 600 K the calculated widths of its phonons are on average 10.7% of their frequencies, and we trust this perturbation theory only up to 8%. Without four-phonon scattering, whose calculated rates are unsure once they are so high, the mean width would be 6.8%. The fitted force constants give no imaginary phonon.", "The solution itself came to 1.14 W/(m K), as a mean over directions. That and the figures below may be far off, and count as no values. In our tests, crystals that were too anharmonic mostly came out at 0.4 to 0.9 times their measured conductivities, but CuI at 4 times. The force constants were fitted to the forces in 54 randomly displaced supercells, with Born charges found by perturbation theory with PBEsol+U, on the crystal as relaxed in that, with a U of 7 eV on Cu.", "By direction, the solution came to 1.12 W/(m K) along a, 1.32 along b and 0.93 along c, and its principal values are 0.93, 1.17 and 1.32. The lowest lies 8° from c.", "The forces are those of the antiferromagnetic state that was calculated, at 0 K. Its spins then have less symmetry than the crystal, so the fit averages the force constants over their domains, and misses the harmonic forces by 0.6%. Heat that the spins carry is left out, and so is their scattering of phonons. That scattering would lower the lattice's part, above all where the spins are disordered. In our test at 300 K, MnF₂, MnO and MnTe, and NiO and Fe₂O₃ with a U, came out at 0.7 to 1.4 times their measured conductivities, but Cr₂O₃ at 3.4 times.", "The heat capacity is 2.47 MJ/(m³ K). In displacements as large as classical thermal motion's, the cubic forces are 23% of the harmonic ones. The strongest bonds set that figure, which says little of a loosely held atom. Over all the modes, most of which carry little heat, the phonons' widths are on average 10.7% of their frequencies, and would be 6.8% without four-phonon scattering. Four-phonon collisions make 29% of the scattering of those that carry the heat.", "Half of the heat is carried by phonons below 56 cm⁻¹, and nine tenths below 432, in a spectrum that reaches 930 and whose widest gap runs from 540 to 739. Half is carried by free paths of over 2.8 nm, in modes that hold 1.5% of the heat capacity. Half is carried by phonons that are faster than 2.4 km/s, and half by those that live longer than 1.1 ps. These medians follow whichever modes still carry the heat, so more scattering can raise them.", "By frequency, in steps of 100 cm⁻¹ from zero, the shares of the heat are 66, 9, 8, 3, 7, 1, 0 and 4%, with 2% above 800. By branch, counted from the lowest at each wavevector, the first 6 carry 14, 29, 19, 2, 1 and 1%, and the other 33 together 33%.", "These are the 8 modes with the largest shares of the heat on this mesh of 630 wavevectors, each with its number of equivalent wavevectors, its frequency, speed and lifetime, and their joint share: branch 3 at q = (1/5, 0, 0), ×2, 31 cm⁻¹, 5.2 km/s, 9.1 ps, 3.6%; branch 2 at q = (1/5, 0, 0), ×2, 15 cm⁻¹, 2.5 km/s, 29 ps, 2.6%; branch 2 at q = (1/5, 1/9, 0), ×4, 29 cm⁻¹, 3.1 km/s, 6.5 ps, 1.9%; branch 2 at q = (0, 0, 1/7), ×2, 17 cm⁻¹, 2.4 km/s, 18 ps, 1.9%; branch 2 at q = (1/5, 1/9, −1/7), ×4, 33 cm⁻¹, 3.0 km/s, 6.6 ps, 1.9%; branch 3 at q = (0, 0, 1/7), ×2, 32 cm⁻¹, 4.2 km/s, 5.5 ps, 1.8%; branch 3 at q = (0, 1/9, 0), ×2, 42 cm⁻¹, 5.3 km/s, 3.4 ps, 1.8%; branch 2 at q = (1/5, 0, −1/7), ×2, 22 cm⁻¹, 2.9 km/s, 12 ps, 1.8%. The modes nearest Γ also stand for the longer waves that the mesh misses, so their shares, and those of the lowest frequencies, depend on the mesh. The four-phonon rates are sampled at random, so the lifetime and share of a mode that is scattered mostly that way can be far off.", "It would be 30% higher without four-phonon scattering, the same with one isotope of each element, and the same by relaxation times, which treat every collision as resisting the flow. Tunnelling between modes gives 41% of it, or 0.46 W/(m K), which is left out of the shares of the heat above. Our own correction for the longest sound waves, which phono3py's mesh samples poorly, gives 7% of the conductivity. In grains of 100 nm, whose walls scatter every phonon, it is 1.08 W/(m K), or 95% as much. That includes 0.46 W/(m K) of tunnelling, which was calculated again with the walls' scattering added to the modes' widths. Of the heat in those grains, tunnelling aside, half is carried below 61 cm⁻¹ and nine tenths below 447, and the lowest three branches carry 59%. With tunnelling, the conductivity within such a grain is 1.03 W/(m K) along a, 1.29 along b and 0.88 along c. Tunnelling isn't calculated again for the mean values without four-phonon scattering and with one isotope of each element, but is held at 0.46 W/(m K).", "By the fitted force constants, the lowest optical mode at Γ is 75 cm⁻¹, moving the atoms mostly along b, with 74% of its kinetic energy on Sr, 14% on As and 12% on O; and the lowest mode of the waves that double the cell, at q = (0, 0, 1/2), is 36 cm⁻¹, moving the atoms mostly along b, with 41% of its kinetic energy on Sr, 24% on As, 20% on O (16% on O3) and 15% on Cu. Under 40 cm⁻¹ the fit can be off by tens of cm⁻¹, and can hide a weak instability. A mode can be low because its atoms are heavy, so these shares needn't show which atom is held most loosely.", "At 600 K its phonons are strongly damped. Heat then also shifts their frequencies, which is left out, and can change the value by a third or more.", "A separate calculation of its harmonic spectrum, by frozen waves, found no imaginary mode at its own wavevectors.", "The remaining notes are on the crystal's structure and ground state.", "Without a U, the gap in r²SCAN of a compound with moments on an open d shell can be several times too narrow."]}, "run_times": {"this_property": ["Drawing of randomly displaced supercells: 2 s on 4 vCPUs (AMD EPYC).", "r²SCAN single point, 58 runs (spin-polarised): from 23 s (78 atoms, 2×2×2 k-mesh) to 2.7 min (130 atoms, 12 k-points) on 16 vCPUs, summing to 53 min.", "PBEsol+U single point, 3 runs (26 atoms, spin-polarised): from 10 s (32 k-points) to 23 s (108 k-points) on 16 vCPUs (AMD EPYC), summing to 44 s.", "PBEsol+U search for the lowest filling of the orbitals (26 atoms, 8 k-points, spin-polarised, light settings): 28 s on 4 vCPUs (AMD EPYC).", "PBEsol+U relaxation (26 atoms, 32 k-points, spin-polarised, 5 steps): 18 s on 16 vCPUs (AMD EPYC).", "PBEsol+U single point with band energies, 2 runs (26 atoms, 108 k-points, spin-polarised): 28 s (bands at 22 k-points) and 41 s (bands at 77 k-points) on 16 vCPUs (AMD EPYC).", "PBEsol+U DFPT permittivity and Born charges with their ground state (26 atoms, 48 k-points, further k-points of its own for the field's response, spin-polarised): 99 s on 16 vCPUs (AMD EPYC).", "phono3py and FourPhonon, phonon Boltzmann transport with three-phonon scattering and randomly sampled four-phonon processes, after a fit of force constants to given forces (13 atoms, 630 three-phonon q-points): 6.5 min on 16 vCPUs (AMD EPYC).", "Together these used 17 vCPU-hours."]}}